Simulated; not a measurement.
{"formula": "RbScO2", "space_group": "R-3m", "property": "Seebeck coefficient against doping and temperature", "of": {"carriers": "electrons"}, "method": {"name": "Boltzmann equation at a constant relaxation time, on HSE06's bands with spin–orbit coupling, as our own script fitted them to its levels and r²SCAN's", "program": "The DFT code and BoltzTraP2 26.3.1", "known_error": "In our only tests with gaps over 1 eV in r²SCAN, on three oxides and TiCoSb, whose gaps reach 2.2 eV, it fell short of all 14 measured coefficients, typically by a third."}, "notes": ["BoltzTraP2 interpolated the bands from 374 k-points that symmetry leaves distinct, and misses further points near the edges by about 1 meV.", "Each mass is that of one parabolic band with as many electrons and the same conductivity or Seebeck coefficient.", "The values without an axis are for grains of all orientations side by side.", "While one sign of carrier conducts, the coefficient depends on how the relaxation time changes with energy, and not on its length. The second set of values has scattering in proportion to the density of states, which in doped crystals missed measurements by more, nearly always falling short, and sometimes had the wrong sign.", "The highest power factor is sought among the dopings of 10¹⁷ to 10²¹ per cm³ that give the coefficient the carriers' own sign, and leave the Fermi level within 0.5 eV of the gap.", "Doping only moves the Fermi level in the static crystal's bands, which is crude at 10²¹ per cm³. Phonon drag and polarons are left out, and whether the crystal can be so doped or so heated isn't calculated.", "The remaining notes are on the crystal's structure and ground state.", "The gap in r²SCAN is typically 20 to 30% too narrow, by our tests."], "values": {"net_doping_per_cm3": [1e+18, 1e+19, 1e+20, 1e+21], "seebeck_coefficient_microvolt_per_K": {"300 K": [-534, -337, -154, -41], "600 K": [-623, -426, -233, -80], "900 K": [-676, -478, -283, -113]}, "seebeck_coefficient_with_scattering_by_density_of_states_microvolt_per_K": {"300 K": [-484, -290, -118, -25], "600 K": [-576, -379, -190, -51], "900 K": [-628, -430, -237, -77]}, "seebeck_coefficient_by_axis_microvolt_per_K": {"a": {"300 K": [-534, -337, -154, -41], "600 K": [-623, -426, -233, -79], "900 K": [-676, -478, -283, -113]}, "c": {"300 K": [-534, -337, -154, -42], "600 K": [-624, -426, -234, -80], "900 K": [-677, -479, -284, -114]}}, "conductivity_over_relaxation_time_1e18_per_ohm_m_s": {"300 K": [0.047, 0.47, 4.7, 45], "600 K": [0.047, 0.47, 4.6, 44], "900 K": [0.046, 0.46, 4.5, 43]}, "conductivity_over_relaxation_time_by_axis_1e18_per_ohm_m_s": {"a": {"300 K": [0.052, 0.52, 5.1, 48], "600 K": [0.051, 0.51, 5.0, 48], "900 K": [0.05, 0.5, 4.9, 47]}, "c": {"300 K": [0.039, 0.39, 3.9, 37], "600 K": [0.038, 0.38, 3.8, 36], "900 K": [0.037, 0.37, 3.7, 36]}}, "fermi_level_above_the_conduction_band_bottom_eV": {"300 K": [-0.1, -0.03, 0.04, 0.26], "600 K": [-0.25, -0.12, 0.01, 0.25], "900 K": [-0.42, -0.24, -0.05, 0.23]}, "conductivity_mass_in_electron_masses": {"300 K": [0.59, 0.59, 0.6, 0.63], "600 K": [0.61, 0.61, 0.61, 0.64], "900 K": [0.62, 0.62, 0.62, 0.65]}, "seebeck_mass_in_electron_masses": {"300 K": [1.4, 1.4, 1.4, 1.4], "600 K": [1.4, 1.4, 1.4, 1.4], "900 K": [1.4, 1.4, 1.4, 1.4]}, "highest_power_factor_over_relaxation_time_1e10_W_per_m_K2_s": {"300 K": 11, "600 K": 31, "900 K": 56}, "doping_at_that_power_factor_per_cm3": {"300 K": 1e+20, "600 K": 4e+20, "900 K": 7e+20}, "seebeck_coefficient_at_that_power_factor_microvolt_per_K": {"300 K": -131, "600 K": -134, "900 K": -135}, "gap_of_these_bands_eV": 4.9}, "structure": {"cell": {"a": 3.25, "c": 19.21}, "sites": [["Rb", "3a", 0, 0, 0], ["Sc", "3b", 0, 0, 0.5], ["O", "6c", 0, 0, 0.2226]], "relaxed_in": "r²SCAN", "starting_structure": "a calculated one from the Materials Project"}, "ground_state": {"method": "r²SCAN", "program": "dft", "energy_above_hull_meV_per_atom": 0, "magnetic_order": "none"}, "notes_on_the_results": {"notes": ["The bands are r²SCAN's, corrected by a fit to HSE06's own levels at 62 k-points. Near the edges the fit misses a point that is left out of it by about 2 meV, on average.", "The bands have a gap of 4.90 eV, against a gap of 3.83 eV in r²SCAN with spin–orbit coupling.", "Within 0.3 eV of their bottom, the conduction bands have minima at the zone-boundary point k = (0, 0.5, 1) (3 valleys). Here k is in the reciprocal axes of the conventional cell. Valleys with a barrier of under 15 meV between them count as one."]}, "run_times": {"this_property": ["r²SCAN+SOC single point with band energies, 4 runs (4 atoms, 196 k-points): from 10 s (bands at 14 k-points) to 16 s (bands at 80 k-points) on 4 vCPUs (AMD EPYC), summing to 51 s.", "r²SCAN+SOC single point with band energies (4 atoms, 196 k-points, bands at 233 k-points): 10 s on 16 vCPUs (AMD EPYC).", "Gaussian-process model of a hybrid's correction to the bands, 3 runs: 1 to 2 s each on 4 vCPUs (AMD EPYC), summing to 4 s.", "HSE06+SOC single point with band energies, 2 runs (4 atoms, 100 k-points, light settings): 23 s (bands at 20 k-points) and 26 s (bands at 28 k-points) on 16 vCPUs (AMD EPYC).", "BoltzTraP2, band interpolation and Boltzmann transport (4 atoms, 4 bands, 374 irreducible k-points): 8 s on 4 vCPUs (AMD EPYC).", "BoltzTraP2, band interpolation and search for valleys (4 atoms, 4 bands, 374 irreducible k-points): 6 s on 4 vCPUs (AMD EPYC).", "Together these used 20 vCPU-minutes."]}}